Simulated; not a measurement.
{"formula": "MgC20N2F28", "space_group": "P-1", "property": "electric field gradients and quadrupole couplings", "method": {"name": "r²SCAN+rVV10", "program": "dft", "known_error": "In our tests on 74 crystals, 83 quadrupole couplings of various elements lay typically 10% from the measured ones, and within 25% four times in five, though small ones can be far off."}, "notes": ["The gradients are for atoms at rest. Vzz is the tensor's principal value of largest size. A coupling is the size of eQVzz/h, for the isotope's tabulated quadrupole moment Q (Stone, IAEA, INDC(NDS)-0833, 2021). A site's number counts its element's sites in the structure's order.", "The remaining notes are on the crystal's structure and ground state.", "In a crystal of molecules, the gap in r²SCAN+rVV10 was typically 35 to 45% narrower than by G₀W₀ in our tests."], "caution": "Some of these results are doubtful; see the notes after them.", "structure": {"cell": {"a": 6.591, "b": 9.763, "c": 10.278, "alpha": 63.59, "beta": 87.55, "gamma": 75.67}, "sites": [["Mg", "1a", 0, 0, 0], ["C", "2i", 0.1168, 0.839, 0.2966], ["C", "2i", 0.1262, 0.13, 0.693], ["C", "2i", 0.1812, 0.9954, 0.2631], ["C", "2i", 0.2281, 0.7107, 0.4467], ["C", "2i", 0.2805, 0.5257, 0.2299], ["C", "2i", 0.3124, 0.6774, 0.1794], ["C", "2i", 0.3471, 0.4241, 0.8939], ["C", "2i", 0.3838, 0.5727, 0.8404], ["C", "2i", 0.4302, 0.4022, 0.2221], ["C", "2i", 0.5034, 0.6968, 0.1177], ["N", "2i", 0.1578, 0.8073, 0.1736], ["F", "2i", 0.1038, 0.1045, 0.1207], ["F", "2i", 0.1013, 0.4964, 0.2862], ["F", "2i", 0.1053, 0.0653, 0.3455], ["F", "2i", 0.1925, 0.256, 0.6662], ["F", "2i", 0.1688, 0.5773, 0.491], ["F", "2i", 0.1716, 0.3983, 0.9588], ["F", "2i", 0.1825, 0.763, 0.548], ["F", "2i", 0.2037, 0.0736, 0.6008], ["F", "2i", 0.2175, 0.0149, 0.8312], ["F", "2i", 0.2426, 0.6902, 0.8514], ["F", "2i", 0.3953, 0.259, 0.2727], ["F", "2i", 0.3873, 0.9737, 0.2651], ["F", "2i", 0.4367, 0.6762, 0.4418], ["F", "2i", 0.4572, 0.1607, 0.9361]], "relaxed_in": "r²SCAN+rVV10", "starting_structure": "a measured one from the Crystallography Open Database"}, "values": {"sites": {"Mg": {"Vzz_1e21_V_per_m2": -6.46, "asymmetry": 0.08, "isotope": "25Mg", "quadrupole_coupling_size_MHz": 31.1, "highest_NQR_line_MHz": 9.31}, "C1": {"Vzz_1e21_V_per_m2": -0.31, "asymmetry": 0.76}, "C2": {"Vzz_1e21_V_per_m2": -4.0, "asymmetry": 0.32}, "C3": {"Vzz_1e21_V_per_m2": -4.03, "asymmetry": 0.3}, "C4": {"Vzz_1e21_V_per_m2": -3.34, "asymmetry": 0.05}, "C5": {"Vzz_1e21_V_per_m2": 4.03, "asymmetry": 0.62}, "C6": {"Vzz_1e21_V_per_m2": -1.23, "asymmetry": 0.67}, "C7": {"Vzz_1e21_V_per_m2": 4.21, "asymmetry": 0.4}, "C8": {"Vzz_1e21_V_per_m2": 4.25, "asymmetry": 0.43}, "C9": {"Vzz_1e21_V_per_m2": 4.3, "asymmetry": 0.38}, "C10": {"Vzz_1e21_V_per_m2": 4.27, "asymmetry": 0.57}, "N": {"Vzz_1e21_V_per_m2": -11.3, "asymmetry": 0.87, "Vzz_axis": "at 90° to its shortest bond (to C)", "isotope": "14N", "quadrupole_coupling_size_MHz": 5.6, "highest_NQR_line_MHz": 5.42}, "F1": {"Vzz_1e21_V_per_m2": 25.8, "asymmetry": 0.13}, "F2": {"Vzz_1e21_V_per_m2": 28.8, "asymmetry": 0.14}, "F3": {"Vzz_1e21_V_per_m2": 27.8, "asymmetry": 0.06}, "F4": {"Vzz_1e21_V_per_m2": 28.0, "asymmetry": 0.06}, "F5": {"Vzz_1e21_V_per_m2": 27.6, "asymmetry": 0.03}, "F6": {"Vzz_1e21_V_per_m2": 29.3, "asymmetry": 0.12}, "F7": {"Vzz_1e21_V_per_m2": 27.4, "asymmetry": 0.03}, "F8": {"Vzz_1e21_V_per_m2": 27.8, "asymmetry": 0.08}, "F9": {"Vzz_1e21_V_per_m2": 25.6, "asymmetry": 0.14}, "F10": {"Vzz_1e21_V_per_m2": 29.0, "asymmetry": 0.13}, "F11": {"Vzz_1e21_V_per_m2": 29.1, "asymmetry": 0.13}, "F12": {"Vzz_1e21_V_per_m2": 27.8, "asymmetry": 0.05}, "F13": {"Vzz_1e21_V_per_m2": 27.6, "asymmetry": 0.03}, "F14": {"Vzz_1e21_V_per_m2": 28.4, "asymmetry": 0.13}}}, "ground_state": {"method": "r²SCAN+rVV10", "program": "dft", "energy_above_hull_meV_per_atom": 309, "magnetic_order": "none"}, "notes_on_the_results": {"notes": ["By Löwdin's projections, N's p orbital along the axis of Vzz holds 1.78 electrons, and the two across it 1.28 each on average. These counts move charge from anions to cations, so they compare only between sites with like neighbours, and to about 0.03 electron. In our tests such counts followed large changes of a gradient, but not always those of about 10%.", "Where the asymmetry is near 1, Vzz's sign and axis say little.", "The remaining notes are on the crystal's structure and ground state.", "Its volume ends 5% smaller than in the measured structure from which it began. The calculation leaves out thermal and zero-point expansion."]}, "run_times": {"this_property": ["r²SCAN+rVV10 single point with electric field gradients (51 atoms, 80 k-points): 47 s on 16 vCPUs (Intel Xeon).", "r²SCAN+rVV10 single point (51 atoms, 80 k-points): 73 s on 16 vCPUs (Intel Xeon).", "Together these used 32 vCPU-minutes."]}}